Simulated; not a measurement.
{"formula": "Ce3Ru2In3", "space_group": "C2/m", "property": "Mössbauer parameters", "of": {"nucleus": "99Ru"}, "method": {"name": "r²SCAN", "program": "dft", "known_error": "In our tests its isomer shifts missed 11 measured ones by 0.06 mm/s on average, of a range of 1.9."}, "notes": ["The parameters are for atoms at rest. Velocities are for the γ ray of 89.4 keV. The coupling is eQVzz, for the excited level's tabulated quadrupole moment Q of +231 mb (Stone, IAEA, INDC(NDS)-0833, 2021).", "The hyperfine field rests on the calculated magnetic order, leaves out its orbital and dipolar parts, which can be as large, and isn't given as a value. In our tests on two oxides, with parallel spins, it was 0.9 and 2.9 times the measured one.", "The isomer shift is against Ru metal, from the density at the nucleus by a straight line that is fitted to the measured shifts of 11 sites. Four of those are complex ions, which we calculated in salts of our own choice. We haven't compared this nucleus's calculated couplings with measured ones.", "Spin–orbit coupling is left out, which can move the gradients at and beside Ce and In. In our tests it moved some heavy elements' by next to nothing, and Bi's in Bi₂Se₃ by over half.", "The gradients are those of the magnetic state, whose order, uneven filling of the orbitals or slight distortion can give a site a gradient or an asymmetry that the structure's symmetry forbids.", "The remaining notes are on the crystal's structure and ground state.", "r²SCAN leaves the 4f electron of trivalent Ce at the Fermi level, which can make an insulator a metal. A partly filled 4f shell has several states in r²SCAN, and a calculation can end in one that is up to 0.1 eV per atom above the lowest.", "r²SCAN can give a metal moments that are too large, or that the real one lacks, and can choose the wrong order."], "caution": "The crystal's structure or ground state is in some doubt; see the notes after the results.", "values": {"sites": {"Ru": {"isomer_shift_mm_per_s": -0.41, "quadrupole_coupling_mm_per_s": 1.81, "Vzz_1e21_V_per_m2": 23.3, "asymmetry": 0.25, "Vzz_axis": "towards a neighbouring Ce", "contact_hyperfine_field_T": null}}}, "structure": {"cell": {"a": 16.544, "b": 4.868, "c": 4.923, "beta": 95.93}, "sites": [["Ce", "2a", 0, 0, 0], ["Ce", "4i", 0.1733, 0, 0.5638], ["Ru", "4i", 0.2098, 0, 0.138], ["In", "2d", 0, 0.5, 0.5], ["In", "4i", 0.3668, 0, 0.9695]], "relaxed_in": "r²SCAN", "starting_structure": "a calculated one from the Materials Project"}, "ground_state": {"method": "r²SCAN", "program": "dft", "energy_above_hull_meV_per_atom": 1, "magnetic_order": "ferromagnetic", "kind_of_order_is_decided_in_this_method": false}, "notes_on_the_results": {"notes": ["At Ru the calculation gives a contact hyperfine field of +0.1 T, counted as positive along the crystal's net spin moment.", "By Löwdin's projections, Ru's d orbitals hold 7.38 electrons, and dxy + dx²−y² − (dxz + dyz)/2 − dz² is +0.20, with z along the axis of Vzz. These counts move charge from anions to cations, so they compare only between sites with like neighbours, and to about 0.03 electron. A positive imbalance makes Vzz more positive, but uneven p orbitals, which aren't counted, often outweigh it.", "The remaining notes are on the crystal's structure and ground state.", "The magnetic order is undecided, since the lowest states are too close to rank with confidence."]}, "run_times": {"this_property": ["r²SCAN single point with electric field gradients, with its SCF unconverged (8 atoms, 2,080 k-points, spin-polarised): 11 min on 16 vCPUs (AMD EPYC).", "r²SCAN single point with electric field gradients (8 atoms, 2,080 k-points, spin-polarised): 14 min on 32 vCPUs (AMD EPYC).", "r²SCAN single point with electric field gradients (8 atoms, 972 k-points, spin-polarised): 10 min on 16 vCPUs (AMD EPYC).", "r²SCAN single point (8 atoms, 480 k-points, spin-polarised): 5.2 min on 16 vCPUs (AMD EPYC).", "Together these used 14 vCPU-hours."]}}